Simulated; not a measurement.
{"formula": "NaPbYO3", "space_group": "P2_1/m", "property": "Bader charges", "method": {"name": "r²SCAN+rVV10, with Bader's analysis of the density", "program": "our DFT code", "known_error": "In our tests on over 100 crystals, our DFT code's and VASP's mean charges of an element differed by 0.01 e in the median, and by about 0.3 e at most, in perchlorates, where our DFT code's match a calculation with all the electrons."}, "notes": ["Sites are numbered by element in the order of the structure's list, and are given only where an element's atoms differ by 0.05 e or more.", "A Bader charge is not an oxidation state: in a salt it's usually smaller, and in an alloy it also counts how the atoms share the space.", "Our own script averages the atoms' charges, and gives any maximum of the density on a bond between two like atoms of a non-metal or metalloid to those atoms.", "The values leave out spin–orbit coupling.", "The remaining notes are on the crystal's structure and ground state.", "The gap in r²SCAN+rVV10 is typically 20 to 30% too narrow, by our tests."], "values": {"mean_charges_e": {"Na": 0.87, "Pb": 1.2, "Y": 2.17, "O": -1.41}, "charges_of_unlike_sites_e": {"O1": -1.37, "O2": -1.37, "O3": -1.5}, "mean_basin_volumes_Å3": {"Na": 9.2, "Pb": 22.8, "Y": 12.5, "O": 16.5}}, "structure": {"cell": {"a": 6.487, "b": 3.401, "c": 8.568, "beta": 95.91}, "sites": [["Na", "2e", 0.0835, 0.25, 0.346], ["Pb", "2e", 0.7628, 0.25, 0.0346], ["Y", "2e", 0.4174, 0.25, 0.6562], ["O", "2e", 0.1309, 0.25, 0.7835], ["O", "2e", 0.4816, 0.25, 0.1724], ["O", "2e", 0.6943, 0.25, 0.5094]], "relaxed_in": "r²SCAN+rVV10", "starting_structure": "a calculated one from the Alexandria database"}, "ground_state": {"method": "r²SCAN+rVV10", "program": "our DFT code", "energy_above_hull_meV_per_atom": 79, "magnetic_order": "none"}, "run_times": {"this_property": ["Our DFT code, r²SCAN+rVV10 single point with Bader charges (12 atoms, 210 k-points): 6 s on 16 vCPUs (AMD EPYC)."]}}